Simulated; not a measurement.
{"formula": "AgAlTeS", "space_group": "Cc", "property": "piezoelectric response", "method": {"name": "r²SCAN+rVV10, from the Berry phases and stresses of strained cells, the Born charges and the vibrations at Γ, at 0 K, with the response to a field in r²SCAN", "program": "dft", "known_error": "In our tests of r²SCAN on three crystals like wurtzite, d₃₃ was 2 to 20% from the measured one, and a soft crystal's coefficients, or those whose electrons' and atoms' parts largely cancel, can be much further off."}, "notes": ["The coefficients are the independent ones of one domain, in Voigt's notation, with x along a and y in the plane of a and b. e is for a held strain, and d for a free crystal.", "The values leave out spin–orbit coupling.", "The remaining notes are on the crystal's structure and ground state.", "r²SCAN+rVV10 puts Cu's and Ag's filled d levels too high, so such a compound's gap is typically 0.6 to 1.1 eV too narrow, and can close."], "values": {"largest_longitudinal_e_C_per_m2": 0.24, "largest_longitudinal_d_pC_per_N": 5.4, "largest_shear_d_pC_per_N": 11.7, "size_of_hydrostatic_d_pC_per_N": 0.6, "largest_longitudinal_g_mV_m_per_N": 65.6, "largest_thickness_coupling_k2_percent": 0.8, "largest_shear_thickness_coupling_k2_percent": 3.6, "largest_clamped_film_e31f_C_per_m2": 0.3, "largest_harvesting_figure_GPa": 1.2, "e_C_per_m2": {"e11": -0.05, "e12": 0.09, "e13": 0.09, "e15": -0.24, "e24": 0.25, "e26": 0.04, "e31": -0.03, "e32": 0.07, "e33": 0.03, "e35": 0.07}, "d_pC_per_N": {"d11": -3.2, "d12": 1.4, "d13": 2.3, "d15": -10.2, "d24": 9.5, "d26": 5.0, "d31": -0.8, "d32": 0.9, "d33": 0.4, "d35": 2.7}, "elastic_constants_GPa": {"C11": 84.8, "C12": 39.5, "C13": 51.3, "C22": 87.5, "C23": 53.3, "C33": 70.4, "C44": 27.5, "C55": 24.6, "C66": 13.4, "C15": -4.6, "C25": 2.6, "C35": -2.5, "C46": -2.4}}, "structure": {"cell": {"a": 8.503, "b": 8.535, "c": 6.848, "beta": 125.71}, "sites": [["Ag", "4a", 0, 0.1505, 0], ["Al", "4a", 0.0387, 0.3913, 0.498], ["Te", "4a", 0.1625, 0.1333, 0.746], ["S", "4a", 0.1348, 0.3997, 0.2505]], "relaxed_in": "r²SCAN+rVV10", "starting_structure": "a calculated one from the Open Quantum Materials Database"}, "ground_state": {"method": "r²SCAN+rVV10", "program": "dft", "energy_above_hull_meV_per_atom": 61, "magnetic_order": "none"}, "notes_on_the_results": {"notes": ["The longitudinal e is largest in size along (x, y, z) = (0.15, 0.80, 0.58), at +0.24 C/m². Of that, −0.57 comes from the electrons with the atoms held, and +0.81 from the atoms' shifts.", "A plate's most nearly longitudinal thickness vibration has a coupling k² of up to 0.8%, with the plate's normal along (x, y, z) = (0.17, 0.80, 0.57). Along it, the static permittivity with the cell held is 9.0, and the stiffness against stretching is 93 GPa. A shear thickness vibration's k² is up to 3.6%, with the normal along (x, y, z) = (−0.98, 0.00, 0.20). Its motion is along (x, y, z) = (0.30, 0.00, 0.95), with an e of 0.25 C/m² in size and a stiffness at zero field of 21.4 GPa. The static permittivity along that normal is 8.7.", "In a film that its substrate holds in the plane, the transverse coefficient e₃₁,f, which is the charge on its faces for a stretch in the plane, is up to 0.30 C/m² in size, with the film's normal along (x, y, z) = (−0.69, 0.00, 0.73). With that normal, e₃₁,f is +0.30 C/m² for a stretch along (x, y, z) = (0.73, 0.00, 0.69), against +0.12 for one across that. Of the +0.30, −0.35 comes from the electrons with the atoms held, and +0.65 from the atoms' shifts. The harvesting figure e₃₁,f²/ε is up to 1.2 GPa, with the normal along (x, y, z) = (−0.69, 0.00, 0.73), where the film's relative permittivity is 8.4.", "In size, the largest longitudinal d is 5.4 pC/N, along (x, y, z) = (0.93, 0.00, 0.37). The largest voltage coefficient g of a plate with electrodes on its faces, which is d over the free crystal's permittivity, both along its normal, is 65.6 mV m/N, along (x, y, z) = (0.93, 0.00, 0.36). The largest shear coefficient of any cut is 11.7 pC/N in size, with the field along (x, y, z) = (−0.98, 0.00, 0.21), and the shear in a plane that contains the field. The hydrostatic coefficient, which is the polarisation that an equal pressure on all sides gives, is 0.6 pC/N in size."]}, "run_times": {"this_property": ["r²SCAN+rVV10 finite-difference Γ-point phonons with their ground state (8 atoms, 75 k-points): 74 s on 16 vCPUs (AMD EPYC).", "r²SCAN DFPT permittivity and Born charges with their ground state (8 atoms, 75 k-points, 320-point k-mesh for the density and further k-points of its own for the field's response): 60 s on 16 vCPUs (AMD EPYC).", "r²SCAN+rVV10 single point with Berry-phase polarisation, 5 runs (8 atoms, 180 k-points): 80 to 96 s each on 4 vCPUs (AMD EPYC), summing to 7.5 min.", "r²SCAN+rVV10 single point with Berry-phase polarisation, 4 runs (8 atoms, 180 k-points): 33 to 41 s each on 16 vCPUs (AMD EPYC), summing to 2.5 min.", "Together these used 1.8 vCPU-hours."]}}